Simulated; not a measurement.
{"formula": "Sc4CoAu3", "space_group": "P4/mmm", "property": "magnetic moments under pressure", "method": {"name": "r²SCAN, from cells of slightly less and more volume with the shape and atoms relaxed, at 0 K", "program": "dft", "known_error": "In our tests of r²SCAN on three strongly magnetic metals, the net moment's fall with pressure was within 12% of the measured one in two of them, but three times too small in YFe₂, and in 29 crystals whose d ln m/d ln V was 1 or more, another meta-GGA found no magnetic order in half, and typically differed by a factor of two in the rest."}, "notes": ["The values leave out spin–orbit coupling.", "The remaining notes are on the crystal's structure and ground state.", "r²SCAN puts the magnetic metals Cr, Fe and Co too low in energy beside many of their compounds, so one that has been made can seem unstable, most of all where that element is among its competing phases.", "r²SCAN can give a metal moments that are too large, or that the real one lacks, and can choose the wrong order."], "values": {"log_moment_slope_with_log_volume": 1.21, "hydrostatic_bulk_modulus_GPa": 112}, "structure": {"cell": {"a": 3.318, "c": 13.436}, "sites": [["Sc", "2g", 0, 0, 0.1124], ["Sc", "2g", 0, 0, 0.3705], ["Co", "1c", 0.5, 0.5, 0], ["Au", "1d", 0.5, 0.5, 0.5], ["Au", "2h", 0.5, 0.5, 0.2413]], "relaxed_in": "r²SCAN", "starting_structure": "a calculated one from the Alexandria database"}, "ground_state": {"method": "r²SCAN", "program": "dft", "energy_above_hull_meV_per_atom": 10, "magnetic_order": "ferromagnetic"}, "notes_on_the_results": {"notes": ["With 2% less and more volume (steps of 0.02 in ln V), and the shape and atoms relaxed, in the same magnetic order, the pressure changes by +2.35 and −2.14 GPa, which is a bulk modulus of 112 GPa. Each 1% of volume changes a by 0.35% and c by 0.31%.", "The integral of the spin density's size, which is 0.32 μB per atom, changes by −2.47% when squeezed and by +2.38% when stretched, so d ln m/d ln V is 1.21. The net moment changes by −0.003 and +0.003 μB per formula unit."]}, "run_times": {"this_property": ["r²SCAN relaxation in a fixed cell, 5 runs (8 atoms, 576 k-points, spin-polarised): from 13 s (2 steps) to 27 s (3 steps) on 16 vCPUs (AMD EPYC), summing to 97 s."]}}